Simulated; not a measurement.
{"formula": "Mg2CoBr6", "space_group": "P-31m", "property": "Bader charges", "method": {"name": "r²SCAN+U+rVV10 (U = 2.3 eV on Co), with Bader's analysis of the density", "program": "our DFT code", "known_error": "In our tests on over 100 crystals, our DFT code's and VASP's mean charges of an element differed by 0.01 e in the median, and by about 0.3 e at most, in perchlorates, where our DFT code's match a calculation with all the electrons."}, "notes": ["A Bader charge is not an oxidation state: in a salt it's usually smaller, and in an alloy it also counts how the atoms share the space.", "Our own script averages the atoms' charges, and gives any maximum of the density on a bond between two like atoms of a non-metal or metalloid to those atoms.", "The remaining notes are on the crystal's structure and ground state.", "In our tests on five chlorides and bromides, the gap in r²SCAN with a U was up to 1.5 eV too narrow.", "r²SCAN+U+rVV10 can choose the wrong magnetic order, or give one to a crystal that really has none."], "structure": {"cell": {"a": 6.58, "c": 6.22}, "sites": [["Mg", "2c", "1/3", "2/3", 0], ["Co", "1a", 0, 0, 0], ["Br", "6k", 0.3276, 0, 0.238]], "relaxed_in": "r²SCAN+U+rVV10 (U = 2.3 eV on Co)", "starting_structure": "a calculated one from the Alexandria database"}, "values": {"mean_charges_e": {"Mg": 1.71, "Co": 1.14, "Br": -0.76}, "mean_basin_volumes_Å3": {"Mg": 5.8, "Co": 11.6, "Br": 35.0}}, "ground_state": {"method": "r²SCAN+U+rVV10", "program": "our DFT code", "energy_above_hull_meV_per_atom": 3, "magnetic_order": "antiferromagnetic"}, "run_times": {"this_property": ["Our DFT code, r²SCAN+U+rVV10 single point with Bader charges (18 atoms, 96 k-points, spin-polarised): 28 s on 16 vCPUs (Intel Xeon)."]}}